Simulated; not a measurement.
{"formula": "UCuSb2", "space_group": "P2_1/m", "property": "Mössbauer parameters", "of": {"nucleus": "121Sb"}, "method": {"name": "r²SCAN", "program": "dft", "known_error": "In our tests its isomer shifts missed 16 measured ones by 0.5 mm/s on average, and its quadrupole couplings missed 83 measured ones of various elements, three of them Sb's, by 10% in the median."}, "notes": ["The parameters are for atoms at rest. Velocities are for the γ ray of 37.13 keV. The coupling is eQVzz, for the ground level's tabulated quadrupole moment Q of −543 mb (Stone, IAEA, INDC(NDS)-0833, 2021). A site's number counts its element's sites in the structure's order.", "The hyperfine field rests on the calculated magnetic order, leaves out its orbital and dipolar parts, and isn't given as a value. At Sb in Pd₂MnSb it was 15% too large (Phys. Rev. C 13, OSTI 7362589).", "The isomer shift is against InSb, from the density at the nucleus by a straight line that is fitted to the measured shifts of 16 sites. In our tests that line put InSb itself at +0.47 mm/s, and not at zero. How well it ranks similar crystals hasn't been tested.", "Spin–orbit coupling is left out, which can move the gradients at and beside U and Sb. In our tests it moved some heavy elements' by next to nothing, and Bi's in Bi₂Se₃ by over half.", "The gradients are those of the magnetic state, whose order, uneven filling of the orbitals or slight distortion can give a site a gradient or an asymmetry that the structure's symmetry forbids.", "The remaining notes are on the crystal's structure and ground state.", "A partly filled 5f shell has several states in r²SCAN, and a calculation can end in one that is up to 0.1 eV per atom above the lowest, with another gap and another ranking of the magnetic orders. In our tests, r²SCAN's volumes for metals with moments on uranium ran from 4% too small to 7% too large. An order of the 5f electrons can distort a crystal far more here than it really does: in our tests it strained a cubic one by 3.5%.", "DFT can miss strong correlation in the 5f bands of uranium, so the real states at the Fermi level may be quite different.", "r²SCAN can give a metal moments that are too large, or that the real one lacks, and can choose the wrong order."], "caution": "The crystal's structure or ground state is in some doubt; see the notes after the results.", "structure": {"cell": {"a": 4.372, "b": 4.303, "c": 9.94, "beta": 91.12}, "sites": [["U", "2e", 0.2384, 0.25, 0.2512], ["Cu", "2e", 0.7795, 0.25, 0.9988], ["Sb", "2e", 0.2685, 0.25, 0.8448], ["Sb", "2e", 0.7478, 0.25, 0.4991]], "relaxed_in": "r²SCAN", "starting_structure": "a calculated one from the Materials Project"}, "values": {"sites": {"Sb1": {"isomer_shift_mm_per_s": 1.47, "quadrupole_coupling_mm_per_s": -3.68, "Vzz_1e21_V_per_m2": 8.4, "asymmetry": 0.25, "Vzz_axis": "at 45° to its shortest bond (to Cu)", "contact_hyperfine_field_T": null}, "Sb2": {"isomer_shift_mm_per_s": -0.73, "quadrupole_coupling_mm_per_s": 15.75, "Vzz_1e21_V_per_m2": -35.9, "asymmetry": 0.03, "Vzz_axis": "along c", "contact_hyperfine_field_T": null}}, "mean_isomer_shift_mm_per_s": 0.37}, "ground_state": {"method": "r²SCAN", "program": "dft", "energy_above_hull_meV_per_atom": 3, "magnetic_order": "ferromagnetic", "kind_of_order_is_decided_in_this_method": false}, "notes_on_the_results": {"notes": ["At Sb1 the calculation gives a contact hyperfine field of −21.2 T, counted as positive along the crystal's net spin moment.", "At Sb2 the calculation gives a contact hyperfine field of −20.1 T, counted as positive along the crystal's net spin moment.", "By Löwdin's projections, Sb1's valence shell holds 1.51 s and 3.78 p electrons, of which the p orbital along the axis of Vzz holds 1.25 electrons, and the two across it 1.27 each on average; Sb2's valence shell holds 1.59 s and 3.30 p electrons, of which the p orbital along the axis of Vzz holds 1.31 electrons, and the two across it 0.99 each on average. These counts move charge from anions to cations, so they compare only between sites with like neighbours, and to about 0.03 electron. In our tests such counts followed large changes of a gradient, but not always those of about 10%. In a few test crystals an s electron was worth about −19 mm/s of shift, and a p electron +1.", "The remaining notes are on the crystal's structure and ground state.", "The crystal's relaxation began in space group P4/nmm with 8 atoms in the primitive cell, and didn't keep that symmetry.", "The ground state's moments on uranium are the spins alone, without the orbital moments that spin–orbit coupling brings. The real moments on uranium, and their order, may be quite different, and in many such metals they vanish.", "The magnetic order is undecided, since an order that lay near or below parallel spins in rougher runs has no final run on this structure."]}, "run_times": {"this_property": ["r²SCAN single point with electric field gradients, 2 runs (16 atoms, spin-polarised): 3.8 min (240 k-points) and 8.0 min (512 k-points) on 16 vCPUs (AMD EPYC).", "r²SCAN single point (16 atoms, 256 k-points, spin-polarised): 5.2 min on 16 vCPUs (AMD EPYC).", "Together these used 4.5 vCPU-hours."]}}